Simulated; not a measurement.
{"formula": "AgHgSbSe2", "space_group": "P2_1/m", "property": "Seebeck coefficient against doping and temperature", "of": {"carriers": "electrons"}, "method": {"name": "Boltzmann equation at a constant relaxation time, on r²SCAN's bands with spin–orbit coupling and without rVV10", "program": "The DFT code and BoltzTraP2 26.3.1", "known_error": "In our tests on 18 doped crystals with gaps under 1 eV in r²SCAN, it missed 76 measured coefficients by 24 μV/K in the median, and nine in ten by under 100. Our checks add no k-points between the lines that a note describes, so a value can occasionally be off by several times what they show, above all where many bands cross near an edge, as in a supercell."}, "notes": ["Each mass is that of one parabolic band with as many electrons and the same conductivity or Seebeck coefficient. Those are of the electrons alone, and count the undoped crystal's own among them.", "The values without an axis are for grains of all orientations side by side. In so low a symmetry the axes are the conductivity's principal ones, which are found anew at each doping and temperature.", "While one sign of carrier conducts, the coefficient depends on how the relaxation time changes with energy, and not on its length. The second set of values has scattering in proportion to the density of states, which in doped crystals missed measurements by more, nearly always falling short, and sometimes had the wrong sign.", "The highest power factor is sought among the dopings of 10¹⁷ to 10²¹ per cm³ that give the coefficient the carriers' own sign, and leave the Fermi level within 0.5 eV of the gap.", "Doping only moves the Fermi level in the static crystal's bands, which is crude at 10²¹ per cm³. Phonon drag and polarons are left out, and whether the crystal can be so doped or so heated isn't calculated.", "The remaining notes are on the crystal's structure and ground state.", "r²SCAN+rVV10 puts Cu's and Ag's filled d levels too high, so such a compound's gap is typically 0.6 to 1.1 eV too narrow, and can close."], "caution": "Some of these results are doubtful; see the notes after them.", "values": {"net_doping_per_cm3": [1e+18, 1e+19, 1e+20, 1e+21], "seebeck_coefficient_microvolt_per_K": {"300 K": [-551, -414, -237, -65], "600 K": [-98, -271, -296, -106], "900 K": [-76, -110, -259, -132]}, "seebeck_coefficient_with_scattering_by_density_of_states_microvolt_per_K": {"300 K": [-207, -261, -124, -75], "600 K": [175, 105, -215, -117], "900 K": [82, 70, -96, -134]}, "seebeck_coefficient_by_axis_microvolt_per_K": {"best conducting": {"300 K": [-610, -439, -253, -68], "600 K": [-295, -389, -307, -109], "900 K": [-205, -231, -295, -132]}, "second": {"300 K": [-382, -351, -186, -43], "600 K": [190, 48, -242, -91], "900 K": [170, 151, -83, -132]}, "third": {"300 K": [-474, -344, -178, -45], "600 K": [100, -84, -248, -87], "900 K": [90, 63, -152, -120]}}, "conductivity_over_relaxation_time_1e18_per_ohm_m_s": {"300 K": [0.078, 0.72, 7.4, 70], "600 K": [1.0, 1.3, 7.1, 66], "900 K": [4.5, 4.6, 8.1, 63]}, "conductivity_over_relaxation_time_by_axis_1e18_per_ohm_m_s": {"best conducting": {"300 K": [0.16, 1.6, 17, 180], "600 K": [1.8, 2.7, 18, 170], "900 K": [8.6, 9.1, 20, 160]}, "second": {"300 K": [0.046, 0.38, 3.2, 18], "600 K": [1.0, 0.81, 2.4, 17], "900 K": [3.7, 3.4, 3.2, 16]}, "third": {"300 K": [0.024, 0.22, 1.8, 9.6], "600 K": [0.32, 0.31, 1.3, 8.8], "900 K": [1.2, 1.2, 1.4, 8.3]}}, "undoped_seebeck_coefficient_microvolt_per_K": {"300 K": -58, "600 K": -74, "900 K": -72}, "undoped_seebeck_coefficient_with_scattering_by_density_of_states_microvolt_per_K": {"300 K": 348, "600 K": 178, "900 K": 83}, "undoped_seebeck_coefficient_by_axis_microvolt_per_K": {"best conducting": {"300 K": -376, "600 K": -276, "900 K": -202}, "second": {"300 K": 278, "600 K": 201, "900 K": 172}, "third": {"300 K": null, "600 K": 120, "900 K": 93}}, "undoped_conductivity_over_relaxation_time_1e18_per_ohm_m_s": {"300 K": 0.032, "600 K": 1.0, "900 K": 4.5}, "undoped_conductivity_over_relaxation_time_by_axis_1e18_per_ohm_m_s": {"best conducting": {"300 K": 0.045, "600 K": 1.7, "900 K": 8.5}, "second": {"300 K": 0.04, "600 K": 1.0, "900 K": 3.7}, "third": {"300 K": 0.011, "600 K": 0.33, "900 K": 1.3}}, "undoped_carriers_of_each_sign_per_cm3": {"300 K": 2e+17, "600 K": 7.2e+18, "900 K": 3.6e+19}, "fermi_level_above_the_conduction_band_bottom_eV": {"300 K": [-0.09, -0.03, 0.04, 0.16], "600 K": [-0.16, -0.13, -0.02, 0.15], "900 K": [-0.17, -0.16, -0.08, 0.14]}, "conductivity_mass_in_electron_masses": {"300 K": [0.39, 0.39, 0.38, 0.4], "600 K": [0.4, 0.4, 0.4, 0.43], "900 K": [0.42, 0.42, 0.42, 0.45]}, "seebeck_mass_in_electron_masses": {"300 K": [2.5, 2.5, 2.8, 2.2], "600 K": [2.4, 2.4, 2.4, 1.9], "900 K": [2.0, 2.0, 2.0, 1.7]}, "highest_power_factor_over_relaxation_time_1e10_W_per_m_K2_s": {"300 K": 54, "600 K": 93, "900 K": 120}, "doping_at_that_power_factor_per_cm3": {"300 K": 3e+20, "600 K": 4e+20, "900 K": 6e+20}, "seebeck_coefficient_at_that_power_factor_microvolt_per_K": {"300 K": -151, "600 K": -174, "900 K": -174}, "gap_of_these_bands_eV": 0.22}, "structure": {"cell": {"a": 5.651, "b": 5.695, "c": 8.904, "beta": 97.4}, "sites": [["Ag", "2e", 0.074, 0.25, 0.1286], ["Hg", "2e", 0.5443, 0.25, 0.0712], ["Sb", "2e", 0.2049, 0.25, 0.6331], ["Se", "2e", 0.8761, 0.25, 0.3958], ["Se", "2e", 0.9081, 0.25, 0.8275]], "relaxed_in": "r²SCAN+rVV10", "starting_structure": "a calculated one from the Alexandria database"}, "ground_state": {"method": "r²SCAN+rVV10", "program": "dft", "energy_above_hull_meV_per_atom": 128, "magnetic_order": "none"}, "notes_on_the_results": {"notes": ["The undoped crystal's own electrons and holes change the coefficient by 10 μV/K or more up to 10¹⁸ per cm³ at 300 K, up to 10¹⁹ at 600 K and up to 10²⁰ at 900 K, and the second set's often at heavier doping and lower temperature too. Those values hang on the gap, and on giving electrons and holes the same relaxation time. r²SCAN usually makes a gap too narrow. HSE06 gives these bands a gap of 0.33 eV.", "The bands have a gap of 0.22 eV, against a gap of 0.29 eV without spin–orbit coupling.", "Within 0.3 eV of their bottom, the conduction bands have minima at a point near k = (0, 0.35, 0) (2 valleys), at a point near k = (0.47, 0.46, −0.04) (2 valleys, 0.04 eV higher), at a point near k = (0.26, 0.42, −0.31) (2 valleys, 0.06 eV higher) and at a point near k = (0, 0.38, 0) (2 valleys, 0.29 eV higher). Here k is in the reciprocal axes of the conventional cell. Valleys with a barrier of under 15 meV between them count as one. Where two bands cross, the interpolation can make the crossing look like a valley.", "The sums count the calculated bands' states within 1.2 eV of the band edges, with BoltzTraP2's limit on the Fermi function's argument (fd._FD_XMAX) set to 60. For the second set, our script finds the mean squared velocity at each energy in bins of 0.005 meV, on up to eight randomly shifted k-meshes.", "BoltzTraP2 interpolated the bands from 3,440 k-points that symmetry leaves distinct, and misses further points near the edges by about 1 meV. The crystal's lattice planes lie up to 8.8 Å apart, so each k-point near a band edge was put on a line of 16 across the zone, at right angles to those planes. As a check, the sums were repeated with lines of half as many, and with a Fourier series that is smoother from one line to the next, and on a coarser mesh of the interpolated bands, each time with other random shifts. That changes the given tables of Seebeck coefficients and conductivities by 5% or less, with a coefficient's size taken as at least 86 μV/K and at most 500. Any that it changes by over 5%, or doesn't give, is null, as is an axis's coefficient wherever its conductivity is. So is any mass or power factor that rests on one, or itself changes by over 10%, or whose best doping isn't settled.", "The undoped values hang on the gap, and the coefficient above all on the assumption that electrons and holes have the same relaxation time. At 300, 600 and 900 K the two sets disagree even in its sign, so the bands alone don't settle it.", "The remaining notes are on the crystal's structure and ground state.", "Started from a learned potential's guess instead, DFT relaxes the crystal into another form, with space group P2_1/m and 24.63 Å³ per atom, which is 86 meV per atom lower, and which the energy above the hull doesn't count."]}, "run_times": {"this_property": ["r²SCAN single point, 2 runs (10 atoms): 13 s (36 k-points) and 26 s (140 k-points) on 4 vCPUs (AMD EPYC).", "r²SCAN single point with band energies, 3 runs (10 atoms, 90 k-points): from 22 s (bands at 160 k-points) to 43 s (bands at 83 k-points) on 4 vCPUs, summing to 90 s.", "r²SCAN+SOC single point with band energies (10 atoms, 60 k-points, bands at 45 k-points): 1.7 min on 4 vCPUs (Intel Xeon Platinum 8488C).", "r²SCAN+SOC single point with band energies, 3 runs (10 atoms, 60 k-points): from 45 s (bands at 115 k-points) to 61 s (bands at 128 k-points) on 16 vCPUs (AMD EPYC), summing to 2.7 min.", "r²SCAN+SOC single point with band energies, 3 runs (10 atoms, 60 k-points): from 4 s (bands at 128 k-points) to 5 s (bands at 132 k-points) on one H100 GPU, summing to 12 s.", "r²SCAN+SOC single point with band energies, 12 runs (10 atoms, 60 k-points): from 87 s to 3.1 min (both of those: bands at 224 k-points) on 16 vCPUs (Intel Xeon), summing to 25 min.", "BoltzTraP2, band interpolation and Boltzmann transport, 3 runs (10 atoms, 10 bands): from 94 s (2,401 irreducible k-points) to 3.2 min (3,440 irreducible k-points) on 16 vCPUs, summing to 7.6 min.", "BoltzTraP2, band interpolation and Boltzmann transport (10 atoms, 10 bands, 3,440 irreducible k-points): 1.8 min on 4 vCPUs (Intel Xeon).", "BoltzTraP2, band interpolation and search for valleys (10 atoms, 10 bands, 757 irreducible k-points): 22 s on 4 vCPUs (AMD EPYC).", "Together these used 9.7 vCPU-hours and 12 s of an H100."]}}